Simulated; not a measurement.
{"material": "LaSc₀.₂₅In₀.₇₅O₃/KNbO₃ on KNbO₃(001)", "family": "junctions of perovskite oxides", "design": {"substrate": "KNbO3", "face": "001", "first": "LaSc0.25In0.75O3", "second": "KNbO3"}, "junction": "LaSc₀.₂₅In₀.₇₅O₃/KNbO₃ on KNbO₃(001)", "structure": "perovskite", "substrate": "KNbO₃", "face": "(001)", "method": {"program": "dft", "version": "0.2.0 for most permittivities and relaxations of superlattices", "settings": "PAW at 520 eV. Each layer is relaxed in r²SCAN as a strained bulk crystal. Its band edges are those of a dielectric-dependent hybrid, which is PBE0 with its share of exact exchange set once to the inverse of the layer's electronic permittivity in r²SCAN. r²SCAN adds the shifts from a finer k-mesh and from spin–orbit coupling. The potentials at the atoms of an r²SCAN superlattice line up the two layers, whose middles are held while the interfaces relax, and the barriers are the mean of its two interfaces'."}, "check_against_measurements": {"summary": "The barrier for holes was compared with five measured junctions (Schafranek et al., 2011; Treske et al., 2015; Baniecki et al., 2017; Kim et al., 2019; Hoffmann et al., 2026), which are too few for a verdict. Two of the five are photoemission values that their authors think 0.3 and 0.4 eV too small, and two more junctions were left out since laboratories disagree. Its mean error was 0.58 eV in a value, more than the measured values' mean size of 0.34 eV, and 0.43 eV in a change between two junctions, which beats predicting no change (0.73 eV) only through one of the five. Two barriers calculated as 1.1 eV were measured as 0.16 and 0.30 eV, and one calculated as −0.54 eV as 0.15 eV. HSE06, which hadn't been chosen beforehand, did better on the same five, with 0.37 eV in a value and 0.16 eV in a change. The barrier for electrons did worse than predicting no change, with a mean error of 1.2 eV on six junctions, whose values were derived from valence offsets and gaps, or from tunnelling fits that their authors call underestimates (Kim et al., 2017 and 2019; Cho et al., 2021). Alloys and the gaps are unchecked.", "properties": {"barrier for holes": {"bar": "missed, with too few cases, an error in a change of 0.43 eV, against a bar of 0.35 and 0.73 for predicting no change, and an error in a value of 0.58 eV, against a bar of 0.17", "least_change_taken_as_resolved": "0.75 eV"}}, "failed": {"barrier for electrons": "an error in a change of 0.83 eV, against a bar of 0.13 and 0.27 for predicting no change"}}, "warnings": "An alloy is one small ordered cell, the interfaces are undoped, and the atoms don't vibrate. Whether a layer could be grown, or would relax its strain, separate or take another structure, is untested. Each bulk layer keeps a centre of inversion, so a ferroelectric is calculated unpolarised. The superlattice's free planes can polarise. In five junctions with a titanate, barring their moves in the plane changed the r²SCAN line-up by up to 0.05 eV. Relaxed in the DFT code's r²SCAN, eleven alloys' lattice constants lay from 0.1% below to 0.8% above the interpolated ones, so an alloy's strains can be out by that much. Two B cations in equal amounts are in rock-salt order, whose gap may be far from a random alloy's. The layers share an AO plane at one interface and a BO₂ plane at the other, and the barriers are the mean of the two. Those planes leave no charge even where the cations' valences differ, so any electron gas is left out.", "definitions": "The barrier for electrons is the second layer's conduction edge less the first's, and that for holes is the first's valence edge less the second's. Of the four methods, the last is the result, and the only one that the check against measurements speaks of. The substrate only sets the lattice in the plane. Strain is positive under tension, against a lattice that in an alloy is interpolated linearly between calculated ones.", "barriers_from_the_first_layer_into_the_second_eV": {"r²SCAN": {"electrons": -2.567, "holes": 0.351}, "HSE06": {"electrons": -2.605, "holes": 0.392}, "dielectric-dependent hybrid": {"electrons": -2.692, "holes": 0.101}, "that hybrid with spin–orbit coupling": {"electrons": -2.735, "holes": 0.099}}, "calculated_alignment": "between straddling and staggered, as one barrier is under 0.1 eV", "layers": [{"material": "LaSc₀.₂₅In₀.₇₅O₃", "is_an_ordered_model_of_an_alloy": true, "strains_along_the_cell_vectors_in_the_plane_percent": [-2.75, -2.75], "principal_strains_in_the_plane_percent": [-2.75, -2.75], "strain_along_the_growth_percent": 3.03, "mean_bonds_A": {"In–O": 2.148, "Sc–O": 2.092}, "mean_B_O_B_angles_degrees": {"in the plane": 144.5, "across the plane": 147.7}, "electronic_permittivity_r2scan": 4.48, "share_of_exact_exchange": 0.223, "orbitals_of_the_edges_r2scan": {"valence": {"O 2p": 0.916, "In 4d": 0.064, "La 5d": 0.009, "La 4f": 0.007}, "conduction": {"O 2s": 0.237, "O 2p": 0.144, "In 5s": 0.295, "Sc 4s": 0.015, "Sc 3d": 0.006, "La 5s": 0.022, "La 6s": 0.226, "La 5d": 0.009, "La 4f": 0.041}}, "gap_eV": {"r²SCAN": 4.163, "HSE06": 5.041, "dielectric-dependent hybrid": 5.525, "that hybrid with spin–orbit coupling": 5.525}, "structure_before_relaxing_A": {"symbols": ["O", "O", "O", "O", "O", "O", "O", "O", "O", "O", "O", "O", "In", "In", "In", "Sc", "La", "La", "La", "La"], "cell": [[5.652, 0.0, 0.0], [0.0, 5.652, 0.0], [0.0, 0.0, 8.358838]], "positions": [[1.2717, 1.5543, -0.208956], [4.0977, 1.2717, 0.208956], [1.5543, 4.3803, -0.208956], [4.3803, 4.0977, 0.208956], [0.28262, 0.0, 2.089709], [2.54338, 2.826, 2.089709], [1.2717, 1.5543, 4.388375], [4.0977, 1.2717, 3.970463], [1.5543, 4.3803, 4.388375], [4.3803, 4.0977, 3.970463], [-0.28262, 0.0, 6.269128], [3.10862, 2.826, 6.269128], [0.0, 0.0, 0.0], [2.826, 2.826, 0.0], [0.0, 0.0, 4.179419], [2.826, 2.826, 4.179419], [2.826, 0.0, 2.089709], [0.0, 2.826, 2.089709], [2.826, 0.0, 6.269128], [0.0, 2.826, 6.269128]]}, "structure_after_relaxing_A": {"symbols": ["O", "O", "O", "O", "O", "O", "O", "O", "O", "O", "O", "O", "In", "In", "In", "Sc", "La", "La", "La", "La"], "cell": [[5.652, 0.0, 0.0], [0.0, 5.652, 0.0], [0.009429, -0.014429, 8.469444]], "positions": [[1.132574, 1.687783, 7.935578], [3.946042, 1.126794, 0.522254], [1.715387, 4.510777, 7.94719], [4.528855, 3.949788, 0.533866], [0.593661, 0.18243, 2.118211], [2.251933, 3.004406, 2.168211], [1.164745, 1.701515, 4.69876], [3.945705, 1.151446, 3.756202], [1.715724, 4.486125, 4.713242], [4.496684, 3.936056, 3.770684], [5.067768, -0.196859, 6.351233], [3.409496, 2.633165, 6.301233], [-0.0, 0.0, 0.0], [2.826, 2.826, 0.0], [0.004715, -0.007214, 4.234722], [2.830715, 2.818786, 4.234722], [2.909243, -0.250681, 2.141174], [-0.071404, 2.576978, 2.14845], [2.752186, 0.236252, 6.32827], [0.080833, 3.060593, 6.320994]]}}, {"material": "KNbO₃", "is_an_ordered_model_of_an_alloy": false, "strains_along_the_cell_vectors_in_the_plane_percent": [0.0, 0.0], "principal_strains_in_the_plane_percent": [0.0, 0.0], "strain_along_the_growth_percent": 0.0, "mean_bonds_A": {"Nb–O": 1.998}, "mean_B_O_B_angles_degrees": {"in the plane": 180.0, "across the plane": 180.0}, "electronic_permittivity_r2scan": 5.73, "share_of_exact_exchange": 0.174, "orbitals_of_the_edges_r2scan": {"valence": {"O 2p": 1.0}, "conduction": {"Nb 4d": 1.0}}, "gap_eV": {"r²SCAN": 1.947, "HSE06": 2.828, "dielectric-dependent hybrid": 2.934, "that hybrid with spin–orbit coupling": 2.889}, "structure_before_relaxing_A": {"symbols": ["O", "O", "O", "O", "O", "O", "O", "O", "O", "O", "O", "O", "Nb", "Nb", "Nb", "Nb", "K", "K", "K", "K"], "cell": [[5.652, 0.0, 0.0], [0.0, 5.652, 0.0], [0.0, 0.0, 7.992]], "positions": [[1.2717, 1.5543, -0.199828], [4.0977, 1.2717, 0.199828], [1.5543, 4.3803, -0.199828], [4.3803, 4.0977, 0.199828], [0.28256, 0.0, 1.998], [2.54344, 2.826, 1.998], [1.2717, 1.5543, 4.195828], [4.0977, 1.2717, 3.796172], [1.5543, 4.3803, 4.195828], [4.3803, 4.0977, 3.796172], [-0.28256, 0.0, 5.994], [3.10856, 2.826, 5.994], [0.0, 0.0, 0.0], [2.826, 2.826, 0.0], [0.0, 0.0, 3.996], [2.826, 2.826, 3.996], [2.826, 0.0, 1.998], [0.0, 2.826, 1.998], [2.826, 0.0, 5.994], [0.0, 2.826, 5.994]]}, "structure_after_relaxing_A": {"symbols": ["O", "O", "O", "O", "O", "O", "O", "O", "O", "O", "O", "O", "Nb", "Nb", "Nb", "Nb", "K", "K", "K", "K"], "cell": [[5.652, 0.0, 0.0], [0.0, 5.652, 0.0], [0.0, 0.0, 7.992261]], "positions": [[1.413109, 1.412932, 7.992041], [4.239109, 1.413068, 0.00022], [1.412891, 4.238932, 7.992041], [4.238891, 4.239068, 0.00022], [-0.000508, -0.000347, 1.998065], [2.826508, 2.825653, 1.998065], [1.413109, 1.412932, 3.99635], [4.239109, 1.413068, 3.99591], [1.412891, 4.238932, 3.99635], [4.238891, 4.239068, 3.99591], [5.652508, 0.000347, 5.994196], [2.825492, 2.826347, 5.994196], [0.0, -0.0, 0.0], [2.826, 2.826, 0.0], [0.0, -0.0, 3.99613], [2.826, 2.826, 3.99613], [2.825328, -0.000307, 1.998065], [0.000672, 2.825693, 1.998065], [2.826672, 0.000307, 5.994196], [-0.000672, 2.826307, 5.994196]]}}], "superlattice": {"thicknesses_A": {"KNbO₃": 22.0, "LaSc₀.₂₅In₀.₇₅O₃": 27.5}, "atoms_held": [1, 3, 6, 8, 11, 14, 17, 20, 23, 26, 29, 31, 34, 36, 39, 42, 45, 48, 51, 53, 56, 59, 63, 66, 70, 73, 76, 79, 82, 85, 89, 92, 95, 98, 102, 105, 108, 111, 115, 118], "structure_before_relaxing_A": {"symbols": ["O", "O", "O", "O", "O", "O", "O", "O", "O", "O", "O", "O", "O", "O", "O", "O", "O", "O", "O", "O", "O", "O", "O", "O", "O", "O", "O", "O", "O", "O", "O", "O", "O", "Nb", "Nb", "Nb", "Nb", "Nb", "Nb", "Nb", "Nb", "Nb", "Nb", "Nb", "K", "K", "K", "K", "K", "K", "K", "K", "K", "K", "K", "O", "O", "O", "O", "O", "O", "O", "O", "O", "O", "O", "O", "O", "O", "O", "O", "O", "O", "O", "O", "O", "O", "O", "O", "O", "O", "O", "O", "O", "O", "O", "O", "O", "O", "O", "O", "O", "O", "O", "In", "In", "In", "In", "In", "In", "In", "In", "In", "In", "Sc", "Sc", "Sc", "La", "La", "La", "La", "La", "La", "La", "La", "La", "La", "La", "La", "La"], "cell": [[5.652, 0.0, 0.0], [0.0, 5.652, 0.0], [0.030644, -0.046894, 49.504411]], "positions": [[1.443753, 1.366038, 49.504191], [1.413109, 1.412932, 7.992041], [1.413109, 1.412932, 15.984302], [4.239109, 1.413068, 7.992481], [4.239109, 1.413068, 15.984742], [1.443535, 4.192038, 49.504191], [1.412891, 4.238932, 7.992041], [1.412891, 4.238932, 15.984302], [4.238891, 4.239068, 7.992481], [4.238891, 4.239068, 15.984742], [5.651492, -0.000347, 1.998065], [5.651492, -0.000347, 9.990326], [5.651492, -0.000347, 17.982587], [2.826508, 2.825653, 1.998065], [2.826508, 2.825653, 9.990326], [2.826508, 2.825653, 17.982587], [1.413109, 1.412932, 3.99635], [1.413109, 1.412932, 11.988611], [1.413109, 1.412932, 19.980872], [4.239109, 1.413068, 3.99591], [4.239109, 1.413068, 11.988171], [4.239109, 1.413068, 19.980432], [1.412891, 4.238932, 3.99635], [1.412891, 4.238932, 11.988611], [1.412891, 4.238932, 19.980872], [4.238891, 4.239068, 3.99591], [4.238891, 4.239068, 11.988171], [4.238891, 4.239068, 19.980432], [5.652508, 0.000347, 5.994196], [5.652508, 0.000347, 13.986457], [2.825492, 2.826347, 5.994196], [2.825492, 2.826347, 13.986457], [2.825492, 2.826347, 21.978718], [-0.0, -0.0, 0.0], [5.652, -0.0, 7.992261], [5.652, -0.0, 15.984522], [2.826, 2.826, 7.992261], [2.826, 2.826, 15.984522], [5.652, -0.0, 3.99613], [5.652, -0.0, 11.988391], [5.652, -0.0, 19.980652], [2.826, 2.826, 3.99613], [2.826, 2.826, 11.988391], [2.826, 2.826, 19.980652], [2.825328, -0.000307, 1.998065], [2.825328, -0.000307, 9.990326], [2.825328, -0.000307, 17.982587], [5.652672, 2.825693, 1.998065], [5.652672, 2.825693, 9.990326], [5.652672, 2.825693, 17.982587], [2.826672, 0.000307, 5.994196], [2.826672, 0.000307, 13.986457], [5.651328, 2.826307, 5.994196], [5.651328, 2.826307, 13.986457], [5.651328, 2.826307, 21.978718], [1.125502, 1.698605, 23.562213], [1.134931, 1.684176, 32.031657], [1.14436, 1.669747, 40.501101], [3.948399, 1.123187, 24.618333], [3.957828, 1.108758, 33.087777], [3.967257, 1.094329, 41.557221], [3.946042, 1.126794, 0.522254], [1.708315, 4.521599, 23.573825], [1.717744, 4.50717, 32.043269], [1.727173, 4.492741, 40.512713], [4.531212, 3.946181, 24.629945], [4.540641, 3.931752, 33.099389], [4.55007, 3.917323, 41.568833], [4.528855, 3.949788, 0.533866], [0.596018, 0.178823, 26.21429], [0.605447, 0.164394, 34.683734], [0.614876, 0.149965, 43.153178], [2.25429, 3.000799, 26.26429], [2.263719, 2.98637, 34.733734], [2.273148, 2.971941, 43.203178], [1.167102, 1.697908, 28.794839], [1.176531, 1.683479, 37.264283], [1.18596, 1.66905, 45.733727], [3.948062, 1.147839, 27.852281], [3.957491, 1.13341, 36.321725], [3.96692, 1.118981, 44.791169], [1.718081, 4.482518, 28.809321], [1.72751, 4.468089, 37.278765], [1.736939, 4.45366, 45.748209], [4.499041, 3.932449, 27.866763], [4.50847, 3.91802, 36.336207], [4.517899, 3.903591, 44.805651], [5.060696, 5.465963, 21.977868], [5.070125, 5.451534, 30.447312], [5.079554, 5.437105, 38.916756], [5.088983, 5.422676, 47.3862], [3.411853, 2.629558, 30.397312], [3.421282, 2.615129, 38.866756], [3.430711, 2.6007, 47.3362], [5.654357, -0.003607, 24.096079], [5.663786, -0.018036, 32.565523], [5.673215, -0.032465, 41.034967], [2.828357, 2.822393, 24.096079], [2.837786, 2.807964, 32.565523], [2.847215, 2.793535, 41.034967], [2.826, 2.826, 0.0], [5.659072, -0.010821, 28.330801], [5.668501, -0.02525, 36.800245], [5.67793, -0.039679, 45.269689], [2.833072, 2.815179, 28.330801], [2.842501, 2.80075, 36.800245], [2.85193, 2.786321, 45.269689], [2.9116, 5.397712, 26.237253], [2.921029, 5.383283, 34.706697], [2.930458, 5.368854, 43.176141], [5.582953, 2.573371, 26.244529], [5.592382, 2.558942, 34.713973], [5.601811, 2.544513, 43.183417], [2.745114, 0.247074, 21.954905], [2.754543, 0.232645, 30.424349], [2.763972, 0.218216, 38.893793], [2.773401, 0.203787, 47.363237], [0.08319, 3.056986, 30.417073], [0.092619, 3.042557, 38.886517], [0.102048, 3.028128, 47.355961]]}, "structure_after_relaxing_A": {"symbols": ["O", "O", "O", "O", "O", "O", "O", "O", "O", "O", "O", "O", "O", "O", "O", "O", "O", "O", "O", "O", "O", "O", "O", "O", "O", "O", "O", "O", "O", "O", "O", "O", "O", "Nb", "Nb", "Nb", "Nb", "Nb", "Nb", "Nb", "Nb", "Nb", "Nb", "Nb", "K", "K", "K", "K", "K", "K", "K", "K", "K", "K", "K", "O", "O", "O", "O", "O", "O", "O", "O", "O", "O", "O", "O", "O", "O", "O", "O", "O", "O", "O", "O", "O", "O", "O", "O", "O", "O", "O", "O", "O", "O", "O", "O", "O", "O", "O", "O", "O", "O", "O", "In", "In", "In", "In", "In", "In", "In", "In", "In", "In", "Sc", "Sc", "Sc", "La", "La", "La", "La", "La", "La", "La", "La", "La", "La", "La", "La", "La"], "cell": [[5.652, 0.0, 0.0], [0.0, 5.652, 0.0], [0.030644, -0.046894, 49.504411]], "positions": [[1.202123, 1.472957, 48.986132], [1.413109, 1.412932, 7.992041], [1.369768, 1.418253, 15.959521], [4.239109, 1.413068, 7.992481], [4.199282, 1.42352, 16.00804], [1.561635, 4.435499, 48.9768], [1.412891, 4.238932, 7.992041], [1.368895, 4.243213, 15.960197], [4.238891, 4.239068, 7.992481], [4.192603, 4.247226, 16.007546], [5.789232, 0.019687, 1.920152], [5.651492, -0.000347, 9.990326], [5.705149, -0.001293, 17.982784], [2.702712, 2.829821, 2.075306], [2.826508, 2.825653, 9.990326], [2.715509, 2.824287, 17.972483], [1.378219, 1.396517, 4.040635], [1.413109, 1.412932, 11.988611], [1.396167, 1.40427, 20.145416], [4.22016, 1.401485, 3.960662], [4.239109, 1.413068, 11.988171], [4.17486, 1.362899, 19.84921], [1.369802, 4.243311, 4.033976], [1.412891, 4.238932, 11.988611], [1.491572, 4.332563, 20.161336], [4.220323, 4.246385, 3.960147], [4.238891, 4.239068, 11.988171], [4.269874, 4.205443, 19.844715], [5.626442, -0.000392, 5.992363], [5.652508, 0.000347, 13.986457], [2.827702, 2.826937, 6.011154], [2.825492, 2.826347, 13.986457], [3.081804, 2.733872, 21.865206], [-0.07165, 0.010333, 0.003434], [5.652, 0.0, 7.992261], [5.765851, 0.006701, 15.979691], [2.826, 2.826, 7.992261], [2.928746, 2.833707, 15.984989], [5.770757, -0.005236, 4.038906], [5.652, 0.0, 11.988391], [5.599613, 0.139296, 19.984993], [2.939721, 2.819186, 3.957255], [2.826, 2.826, 11.988391], [2.844067, 2.986113, 19.982239], [2.854209, -0.026468, 2.017695], [2.825328, -0.000307, 9.990326], [2.82971, 0.039911, 17.946126], [5.67323, 2.802742, 2.017184], [5.652672, 2.825693, 9.990326], [5.673282, 2.859611, 17.957573], [2.856773, -0.002449, 6.006506], [2.826672, 0.000307, 13.986457], [5.674654, 2.823092, 6.009195], [5.651328, 2.826307, 13.986457], [5.681452, 2.960007, 22.052334], [1.301025, 1.545748, 23.674459], [1.134931, 1.684176, 32.031657], [1.142576, 1.670718, 40.499939], [4.005413, 1.087656, 24.472577], [3.957828, 1.108758, 33.087777], [3.967936, 1.098657, 41.562915], [4.062382, 1.129199, -0.013741], [1.867503, 4.579843, 23.74974], [1.717744, 4.50717, 32.043269], [1.726396, 4.495084, 40.511708], [4.553554, 3.940117, 24.667668], [4.540641, 3.931752, 33.099389], [4.545782, 3.921491, 41.574868], [4.561518, 4.038664, -0.008177], [0.603493, 0.158152, 26.251965], [0.605447, 0.164394, 34.683734], [0.608795, 0.149549, 43.139019], [2.28682, 2.987957, 26.296309], [2.263719, 2.98637, 34.733734], [2.270412, 2.971741, 43.185455], [1.184891, 1.691365, 28.803016], [1.176531, 1.683479, 37.264283], [1.157308, 1.683016, 45.695703], [3.9659, 1.144064, 27.832572], [3.957491, 1.13341, 36.321725], [3.943029, 1.091426, 44.818763], [1.731883, 4.472556, 28.826052], [1.72751, 4.468089, 37.278765], [1.751402, 4.470485, 45.711324], [4.526671, 3.914861, 27.879727], [4.50847, 3.91802, 36.336207], [4.532598, 3.879216, 44.83882], [5.27146, 5.622315, 21.894329], [5.073456, 5.450769, 30.451723], [5.079554, 5.437105, 38.916756], [5.193818, 5.484013, 47.374629], [3.425517, 2.621957, 30.40632], [3.421282, 2.615129, 38.866756], [3.334004, 2.640261, 47.286629], [5.723663, -0.065516, 24.123321], [5.663786, -0.018036, 32.565523], [5.669085, -0.0317, 41.027229], [2.842698, 2.81149, 24.161861], [2.837786, 2.807964, 32.565523], [2.847261, 2.794584, 41.027222], [2.815605, 2.859195, -0.053519], [5.669922, -0.01853, 28.343324], [5.668501, -0.02525, 36.800245], [5.688455, -0.04639, 45.245326], [2.856859, 2.814332, 28.344332], [2.842501, 2.80075, 36.800245], [2.823812, 2.781612, 45.249263], [2.931336, 5.406215, 26.202408], [2.921029, 5.383283, 34.706697], [2.924825, 5.367094, 43.172424], [5.622562, 2.557008, 26.260596], [5.592382, 2.558942, 34.713973], [5.598445, 2.542123, 43.182288], [2.764379, 0.258255, 22.133675], [2.758895, 0.230489, 30.427181], [2.763972, 0.218216, 38.893793], [2.805724, 0.175161, 47.34272], [0.094763, 3.056054, 30.413941], [0.092619, 3.042557, 38.886517], [0.039644, 2.990753, 47.343839]]}}, "run_times": ["r²SCAN relaxation of a strained layer in the DFT code, 4 runs (20 atoms): 16 to 94 s each on 16 vCPUs (AMD EPYC, Intel Xeon).", "r²SCAN bands and permittivity of a strained layer in the DFT code, 2 runs (20 atoms): 78 to 168 s each on 16 vCPUs (Intel Xeon).", "r²SCAN, HSE06, dielectric-dependent hybrid and spin–orbit levels of a strained layer in the DFT code, 2 runs (20 atoms): 92 to 260 s each on 16 vCPUs (AMD EPYC).", "r²SCAN relaxation of the superlattice (120 atoms): 389 s on 16 vCPUs (Intel Xeon)."]}